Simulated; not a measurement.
{"formula": "BaPd2InSb", "space_group": "P4/nmm", "property": "Bader charges", "method": {"name": "r²SCAN, with Bader's analysis of the density", "program": "our DFT code", "known_error": "In our tests on over 100 crystals, our DFT code's and VASP's mean charges of an element differed by 0.01 e in the median, and by about 0.3 e at most, in perchlorates, where our DFT code's match a calculation with all the electrons."}, "notes": ["Sites are numbered by element in the order of the structure's list, and are given only where an element's atoms differ by 0.05 e or more.", "A Bader charge is not an oxidation state: in a salt it's usually smaller, and in an alloy it also counts how the atoms share the space.", "Our own script averages the atoms' charges, and gives any maximum of the density on a bond between two like atoms of a non-metal or metalloid to those atoms.", "Electrons between the atoms, as in an electride, count as an atom's unless the density has a maximum there.", "The values leave out spin–orbit coupling."], "structure": {"origin_choice": 2, "cell": {"a": 4.739, "c": 10.909}, "sites": [["Ba", "2c", 0.25, 0.25, 0.2388], ["Pd", "2a", 0.75, 0.25, 0], ["Pd", "2c", 0.25, 0.25, 0.6305], ["In", "2b", 0.75, 0.25, 0.5], ["Sb", "2c", 0.25, 0.25, 0.8773]], "relaxed_in": "r²SCAN", "starting_structure": "a calculated one from the Open Quantum Materials Database"}, "values": {"mean_charges_e": {"Ba": 1.29, "Pd": -0.71, "In": 0.25, "Sb": -0.12}, "charges_of_unlike_sites_e": {"Pd1": -0.52, "Pd2": -0.9}, "mean_basin_volumes_Å3": {"Ba": 26.2, "Pd": 23.5, "In": 23.2, "Sb": 26.2}}, "ground_state": {"method": "r²SCAN", "program": "our DFT code", "energy_above_hull_meV_per_atom": 49, "magnetic_order": "none"}, "run_times": {"this_property": ["Our DFT code, r²SCAN single point with Bader charges (10 atoms, 384 k-points): 28 s on 4 vCPUs (AMD EPYC)."]}}